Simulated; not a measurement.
{"formula": "CsK2CdBr5", "space_group": "I4/mcm", "property": "spin–orbit splittings at the band edges", "method": {"name": "r²SCAN with spin–orbit coupling", "program": "dft", "known_error": "In our tests on 11 semiconductors with no atom heavier than tellurium, r²SCAN's split-off energies were typically 5% under the measured ones (in Carrier and Wei, arXiv:cond-mat/0403409), while its gaps are usually too narrow, and its spin splittings have had only one test against measurement (Sakano et al., arXiv:1205.3005)."}, "notes": ["The bands, and so the gap, were made self-consistent with spin–orbit coupling, with no atom moved.", "The crystal has an inversion, which with time reversal keeps every level twofold, so no band's spins are split.", "Coordinates of k are in the reciprocal axes of the conventional cell.", "The remaining notes are on the crystal's structure and ground state.", "The gap of a halide in r²SCAN+rVV10 is typically 25 to 35% too narrow, by our tests."], "values": {"r²SCAN_gap_without_the_coupling_eV": 3.38, "r²SCAN_gap_with_the_coupling_eV": 3.32, "valence_top_at": "zone-boundary point k = (0, 0, 1)", "conduction_bottom_at": "Γ", "valence_spin_splitting_meV": 0, "valence_spin_splitting_coefficient_α_eV_Å": 0, "conduction_spin_splitting_meV": 0, "conduction_spin_splitting_coefficient_α_eV_Å": 0}, "structure": {"cell": {"a": 8.937, "c": 15.373}, "sites": [["Cs", "4a", 0, 0, 0.25], ["K", "8h", 0.1554, 0.6554, 0], ["Cd", "4b", 0, 0.5, 0.25], ["Br", "4c", 0, 0, 0], ["Br", "16l", 0.1552, 0.6552, 0.3596]], "relaxed_in": "r²SCAN+rVV10", "starting_structure": "a calculated one from the Alexandria database"}, "ground_state": {"method": "r²SCAN+rVV10", "program": "dft", "energy_above_hull_meV_per_atom": 24, "magnetic_order": "none"}, "notes_on_the_results": {"notes": ["Without the coupling, neither edge is a threefold level that lies clear of the other bands, so no split-off energy is given."]}, "run_times": {"this_property": ["r²SCAN single point, 2 runs (18 atoms): 15 s (16 k-points) and 25 s (75 k-points) on 4 vCPUs (Intel Xeon).", "r²SCAN single point with band energies (18 atoms, 16 k-points, bands at 37 k-points): 13 s on 16 vCPUs (Intel Xeon).", "r²SCAN single point with band energies, 2 runs (18 atoms, 16 k-points): 23 s (bands at 6 k-points) and 25 s (bands at 12 k-points) on 4 vCPUs (Intel Xeon).", "r²SCAN+SOC single point with band energies (18 atoms, 16 k-points, with a search for the band edges over many further k-points): 58 s on 16 vCPUs (Intel Xeon).", "Together these used 25 vCPU-minutes."]}}